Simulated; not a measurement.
{"formula": "Ca3Hf3MoN8", "space_group": "R-3m", "property": "phonon spectrum", "method": {"name": "harmonic phonons by finite displacements in r²SCAN", "program": "Our DFT code for the forces and phonopy 4.13 for the interpolation, with our own scripts for the force constants and sums", "known_error": "In our tests of r²SCAN, 11 of 136 crystals with a measured structure had an imaginary mode, and in 7 crystals whose lowest mode was at 20i to 73i cm⁻¹, VASP's lay within 9 cm⁻¹ of it."}, "notes": ["The force constants are from frozen waves at 4 distinct wavevectors, on a superlattice that is at least 12 Å across.", "The LO–TO splitting is from Born charges and ε∞ found by perturbation theory in our DFT code with r²SCAN.", "The zone's boundary is listed only where a wave doubles the cell.", "The dispersion's lines are in the reciprocal axes of the conventional cell, and run from Γ up to the wave that doubles the primitive cell. A point with * is interpolated, which is least sure for the lowest branches, and can make a real mode imaginary. At ζ = 0 the longitudinal modes have their shift for that direction.", "A negative frequency is an imaginary one.", "Wavevectors q are in the reciprocal axes of the conventional cell.", "The values leave out spin–orbit coupling."], "caution": "Some of these results are doubtful; see the notes after them.", "structure": {"cell": {"a": 6.405, "c": 16.821}, "sites": [["Ca", "9d", 0.5, 0, 0.5], ["Hf", "9e", 0.5, 0, 0], ["Mo", "3a", 0, 0, 0], ["N", "6c", 0, 0, 0.2626], ["N", "18h", 0.1563, 0.8437, 0.0664]], "relaxed_in": "r²SCAN", "starting_structure": "a calculated one from the Alexandria database"}, "values": {"has_imaginary_modes": true, "most_imaginary_frequency_cm-1": -216, "most_imaginary_at": "Γ", "highest_frequency_cm-1": 669, "optical_frequencies_at_gamma_cm-1": [-216, -216, -162, 62, 80, 80, 138, 143, 143, 204, 204, 231, 232, 232, 266, 266, 293, 313, 313, 355, 364, 364, 370, 396, 413, 424, 424, 442, 442, 460, 461, 461, 489, 506, 506, 529, 556, 556, 655, 667, 667, 669], "frequencies_at_zone_boundary_cm-1": {"q = (0, 0, 3/2)": [-194, -194, -106, 59, 59, 83, 124, 124, 127, 142, 169, 169, 199, 199, 250, 252, 252, 262, 262, 264, 264, 323, 344, 388, 388, 401, 412, 447, 447, 455, 460, 460, 474, 474, 493, 506, 506, 526, 551, 551, 609, 650, 650, 664, 665], "q = (0, 1/2, 1)": [-131, -91, 74, 93, 112, 132, 133, 156, 159, 161, 170, 202, 205, 222, 224, 257, 262, 269, 269, 282, 291, 316, 348, 356, 368, 400, 411, 423, 442, 463, 466, 468, 481, 493, 497, 517, 532, 536, 537, 591, 591, 640, 640, 644, 654], "q = (1/2, 0, 1/2)": [-128, -94, 81, 85, 100, 101, 136, 143, 156, 179, 187, 198, 198, 206, 226, 227, 259, 259, 289, 293, 295, 319, 334, 373, 373, 395, 412, 419, 426, 443, 444, 468, 484, 491, 494, 526, 529, 546, 572, 577, 597, 629, 649, 652, 654]}, "dispersion_cm-1": {"(ζ, 0, 0)": {"ζ = 0": [-216, -162, -36, 0, 0, 0, 62, 80, 93, 138, 143, 166, 204, 204, 231, 232, 265, 266, 293, 308, 313, 355, 355, 364, 370, 396, 413, 416, 424, 442, 442, 460, 461, 461, 489, 506, 506, 529, 556, 556, 605, 655, 667, 667, 669], "ζ = 3/4*": [-166, -100, 26, 71, 96, 97, 115, 118, 136, 139, 175, 187, 218, 224, 230, 236, 255, 267, 276, 283, 288, 334, 362, 374, 378, 396, 407, 427, 432, 441, 450, 455, 463, 478, 498, 518, 520, 529, 553, 556, 622, 646, 647, 656, 663], "ζ = 3/2": [-131, -91, 74, 93, 112, 132, 133, 156, 159, 161, 170, 202, 205, 222, 224, 257, 262, 269, 269, 282, 291, 316, 348, 356, 368, 400, 411, 423, 442, 463, 466, 468, 481, 493, 497, 517, 532, 536, 537, 591, 591, 640, 640, 644, 654]}, "(ζ, ζ, 0)": {"ζ = 0": [-216, -162, -36, 0, 0, 0, 62, 80, 93, 138, 143, 166, 204, 204, 231, 232, 265, 266, 293, 308, 313, 355, 355, 364, 370, 396, 413, 416, 424, 442, 442, 460, 461, 461, 489, 506, 506, 529, 556, 556, 605, 655, 667, 667, 669], "ζ = 1/3*": [-80, 36, 49, 98, 103, 114, 129, 163, 170, 173, 183, 186, 203, 214, 225, 238, 269, 283, 294, 299, 300, 330, 342, 354, 367, 375, 391, 434, 437, 448, 460, 462, 479, 485, 488, 530, 535, 543, 565, 586, 590, 628, 640, 644, 658], "ζ = 1/2": [-131, -91, 74, 93, 112, 132, 133, 156, 159, 161, 170, 202, 205, 222, 224, 257, 262, 269, 269, 282, 291, 316, 348, 356, 368, 400, 411, 423, 442, 463, 466, 468, 481, 493, 497, 517, 532, 536, 537, 591, 591, 640, 640, 644, 654]}, "(0, 0, ζ)": {"ζ = 0": [-216, -216, -137, 0, 0, 0, 62, 80, 80, 138, 143, 143, 204, 204, 232, 232, 234, 266, 266, 313, 313, 352, 362, 364, 364, 372, 396, 424, 424, 442, 442, 460, 461, 461, 489, 506, 506, 529, 556, 556, 612, 655, 667, 667, 669], "ζ = 3/4*": [-206, -206, -122, 47, 47, 72, 97, 99, 99, 133, 151, 151, 215, 215, 226, 226, 241, 264, 264, 297, 297, 339, 353, 378, 378, 390, 398, 438, 438, 448, 448, 457, 464, 464, 491, 506, 506, 528, 554, 554, 610, 660, 660, 660, 668], "ζ = 3/2": [-194, -194, -106, 59, 59, 83, 124, 124, 127, 142, 169, 169, 199, 199, 250, 252, 252, 262, 262, 264, 264, 323, 344, 388, 388, 401, 412, 447, 447, 455, 460, 460, 474, 474, 493, 506, 506, 526, 551, 551, 609, 650, 650, 664, 665]}}, "density_of_states": {"bin_width_cm-1": 40, "percent_of_modes": [0, 3, 7, 6, 5, 7, 7, 7, 3, 8, 5, 10, 6, 7, 3, 3, 7], "percent_imaginary": 4.8}, "mean_frequency_cm-1": null, "zero_point_energy_meV_per_atom": null, "vibrational_entropy_J_per_K_mol_atoms": null, "isochoric_heat_capacity_J_per_K_mol_atoms": null}, "ground_state": {"method": "r²SCAN", "program": "our DFT code", "energy_above_hull_meV_per_atom": 85, "magnetic_order": "none"}, "notes_on_the_results": {"notes": ["There are imaginary modes at 4 of the 4 wavevectors that were calculated. The lowest calculated mode is 216i cm⁻¹ at Γ. It has 41% of its kinetic energy on N, 33% on Mo and 20% on Hf, and moves the atoms mostly perpendicular to c. N moves furthest. So the crystal would distort at 0 K, unless zero-point motion prevents it. Heat can make such a structure stable, which harmonic phonons can't show.", "The optical frequencies at Γ are without the shift of the longitudinal modes, which takes none above the highest.", "The sums over the modes don't count as values, since they need every mode to be real. With every imaginary mode, which is 4.8% of all, taken as a real one of the same size, the sums over the zone give a mean frequency of 346 cm⁻¹, a zero-point energy of 64.4 meV per atom, and at 298 K an entropy of 19.8 and a heat capacity of 19.3 J/(K·mol of atoms).", "The remaining notes are on the crystal's structure and ground state.", "At its size, the gap in r²SCAN is typically 20 to 40% too narrow, by our tests, and can be under half the real one."]}, "run_times": {"this_property": ["Our DFT code, r²SCAN single point (15 atoms, 400 k-points): 34 s on 4 vCPUs (Intel Xeon).", "Our DFT code, r²SCAN single point, 49 runs: from 16 s (15 atoms, 400 k-points) to 2.8 min (30 atoms, 200 k-points) on 16 vCPUs, summing to 74 min.", "Our DFT code, r²SCAN DFPT permittivity and Born charges with their ground state (15 atoms, 6×6×6 k-mesh, 8×8×8 k-mesh for the density and further k-points of its own for the field's response): 3.2 min on 16 vCPUs (Intel Xeon).", "phonopy, phonon spectrum and thermal properties from given force constants (15 atoms): 4 s on 4 vCPUs (AMD EPYC).", "phonopy, phonon density of states from given force constants (15 atoms): 2 s on 4 vCPUs (AMD EPYC).", "phonopy, phonon dispersion from given force constants (15 atoms): 1 s on 4 vCPUs (AMD EPYC).", "Together these used 21 vCPU-hours."]}}